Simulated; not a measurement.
{"formula": "BaSrInSbO6", "space_group": "F-43m", "property": "Pockels effect", "method": {"name": "r²SCAN perturbation theory for χ⁽²⁾, the Raman tensors, the Born charges and the vibrations at Γ, in a clamped cell at 0 K and at low optical frequency", "program": "The DFT code, with our own scripts for combining those by Veithen, Gonze and Ghosez's formula", "known_error": "In our tests of χ⁽²⁾, from which the electrons' part follows, on 17 crystals with gaps over 1.5 eV in r²SCAN, a main entry was typically 15% from the one measured with infrared light and at worst 3 times it, in NaNO₂, and small entries were far rougher."}, "notes": ["The electrons' response keeps r²SCAN's own gap, which is about 1.9 eV on its k-mesh, though a mesh can miss the band edges. The electrons' part of r doesn't rest on the vibrations, and is given for its own best directions.", "The values leave out spin–orbit coupling.", "The remaining notes are on the crystal's structure and ground state.", "The gap of an oxide of Zn, Cd, In or tetravalent Sn in r²SCAN is often half the real one."], "caution": "Some of these results are doubtful; see the notes after them.", "structure": {"cell": {"a": 8.221}, "sites": [["Ba", "4a", 0, 0, 0], ["Sr", "4b", 0.5, 0.5, 0.5], ["In", "4c", 0.25, 0.25, 0.25], ["Sb", "4d", 0.75, 0.75, 0.75], ["O", "24g", 0.5095, 0.25, 0.25]], "relaxed_in": "r²SCAN", "starting_structure": "a calculated one from the Materials Project"}, "values": {"largest_r_pm_per_V": null, "largest_n3r_pm_per_V": null, "largest_n3r_over_the_permittivity_along_the_field_pm_per_V": null, "largest_electrons_part_pm_per_V": 0.05, "refractive_index": 2.011}, "ground_state": {"method": "r²SCAN", "program": "dft", "energy_above_hull_meV_per_atom": 24, "magnetic_order": "none"}, "notes_on_the_results": {"notes": ["No r is given. A vibration at Γ is imaginary, at 126i cm⁻¹, so in r²SCAN the crystal would distort, unless zero-point motion or heat holds it. The ions' response is given only at a minimum. That vibration's kinetic energy is 100% O. Moving the atoms along the vibration at 126i cm⁻¹ would lower the space group to I-4, R3 or Cm, or further, depending on how its components are combined."]}, "run_times": {"this_property": ["r²SCAN DFPT Raman tensors and χ⁽²⁾ with their ground state (10 atoms, 4×4×4 k-mesh, 6×6×6 k-mesh for the density and further k-points of its own for the field's response): 76 s on 16 vCPUs (Intel Xeon).", "r²SCAN DFPT Γ-point phonons, permittivity and Born charges with their ground state (10 atoms, 5×5×5 k-mesh, further k-points of its own for the field's response): 21 s on 16 vCPUs (AMD EPYC).", "Together these used 26 vCPU-minutes."]}}